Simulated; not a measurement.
{"formula": "Ba8V7O22", "space_group": "C2/m", "property": "magnetic ground state among collinear orders", "method": {"name": "r²SCAN+U (U = 1 eV on V)", "program": "dft", "known_error": "On oxides and halides with a U in our tests, it told rightly whether a magnet has a net moment or is an antiferromagnet in 158 of 184, missed measured ordered moments by 0.3 μB on average, and gave an order to 10 of 11 that really have none."}, "notes": ["The moments are spins alone, and a site's is that within a sphere whose radius is about 0.4 of its atom's shortest bond.", "A label such as V1 counts that element's sites, in the structure's order.", "In our tests on oxides, the gap in r²SCAN with a U missed measured ones by 0.5 eV on average, and was about as often too wide as too narrow.", "With a U, an order of the d orbitals can distort a crystal far more than it really does."], "caution": "Some of these results are doubtful; see the notes after them.", "structure": {"cell": {"a": 10.033, "b": 5.775, "c": 19.442, "beta": 100.34}, "sites": [["Ba", "4i", 0.1198, 0, 0.3157], ["Ba", "4i", 0.1808, 0, 0.5435], ["Ba", "4i", 0.3171, 0, 0.9526], ["Ba", "4i", 0.3911, 0, 0.1674], ["V", "2a", 0, 0, 0], ["V", "4i", 0.046, 0, 0.1339], ["V", "4i", 0.2549, 0, 0.7679], ["V", "4i", 0.4626, 0, 0.3963], ["O", "4i", 0.0991, 0, 0.7997], ["O", "4i", 0.1714, 0, 0.0615], ["O", "4i", 0.2559, 0, 0.68], ["O", "4i", 0.3174, 0, 0.4317], ["O", "4i", 0.4114, 0, 0.3083], ["O", "8j", 0.0532, 0.2258, 0.934], ["O", "8j", 0.0545, 0.2561, 0.4241], ["O", "8j", 0.1495, 0.2509, 0.1921]], "relaxed_in": "r²SCAN+U (U = 1 eV on V)", "starting_structure": "a measured one from the Crystallography Open Database"}, "values": {"magnetic_order": "ferromagnetic", "kind_of_order_is_decided_in_this_method": false, "net_moment_μB_per_formula_unit": 7.0, "magnetisation_T": 0.15, "site_moments_μB": {"V1": 0.93, "V2": 1.52, "V3": 0.66}, "list_of_orders": [{"order": "spins opposed in none of the V–V pairs at 2.55 Å, none at 3.81 Å, none at 3.85 Å and all at 10.79 Å", "energy_meV_per_magnetic_atom": 0.0}, {"order": "parallel spins", "energy_meV_per_magnetic_atom": 0}, {"order": "spins opposed in none of the V–V pairs at 2.55 Å, none at 3.81 Å, half at 3.85 Å and half at 10.79 Å", "energy_meV_per_magnetic_atom": 0.4}, {"order": "spins opposed in none of the V–V pairs at 2.55 Å, none at 3.81 Å, all at 3.85 Å and none at 10.79 Å", "energy_meV_per_magnetic_atom": 4.3}, {"order": "spins opposed in none of the V–V pairs at 2.55 Å, all at 3.81 Å, all at 3.85 Å and none at 10.79 Å", "energy_meV_per_magnetic_atom": 45}]}, "ground_state": {"method": "r²SCAN+U", "program": "dft", "energy_above_hull_meV_per_atom": 0}, "notes_on_the_results": {"notes": ["Opposed spins lay about as low or lower in the rougher runs, and that order may not have been relaxed in the structure by which parallel spins then gained, so the kind of order isn't decided.", "By their coarse meshes of k-points, the list's energies can be several meV off.", "The crystal's relaxation began in space group R-3m with 37 atoms in the primitive cell, and didn't keep that symmetry.", "The lowest calculated mixture of competing phases rests on the fitted energy of V, with which that metal's compounds are usually off by 0.1 eV for each of its atoms, and seldom by over 0.3. Alloys and other metal-rich compounds of V are left out in r²SCAN+U, and one of them might lower the mixture.", "The pairs that O bridges at over 140° are V–O–V at 3.82 Å (171°) and 3.85 Å (163°).", "This is the lowest state found from 25 collinear starts. The list's distances and energies, per magnetic atom, are from rougher runs with fewer k-points, on the structure to which parallel spins first relaxed. With the two compared states relaxed and with the full k-points, the best other state (spins opposed in all of the pairs at 2.55 Å, none at 3.81 Å, half at 3.85 Å and half at 10.79 Å) lies 3.8 meV per magnetic atom higher. The list leaves out further states, from +4.3 up. The atoms that count as magnetic here are 5/7 of the V.", "Parallel spins gain 9.8 meV per magnetic atom by a distortion that changes the crystal's symmetry, to which an opposed order led, and the comparison allows for that.", "The electrons with a U may settle in several states, and this is the lowest that a search found in this cell. The orbitals with a U have less symmetry than the starting structure, and the atoms were free to follow. A run that starts from free atoms' orbitals, with high parallel spins, ends instead in a metal. Before DFT's relaxation, which may have begun from a structure that a learned potential had relaxed, that lies 9 meV per atom above the lowest state that a search of the orbitals finds."]}}